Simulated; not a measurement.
{"formula": "C16H39NaO6Si3", "space_group": "R3", "property": "refractive index and optical absorption", "method": {"name": "r²SCAN+rVV10 by independent particles, moved to HSE06's gap, without excitons, local fields, phonons or spin–orbit coupling", "program": "dft", "known_error": "In our tests on three crystals of molecules or rare-gas atoms the refractive index was 6 to 9% too high, partly because their relaxed cells are denser than the measured ones."}, "notes": ["The onsets rest on HSE06's gap, which is too narrow in such crystals, and leave out excitons, which lower a real edge and so take back much of that error, or reverse it. In our two tests, that gap lay 0.3 and 0.4 eV above the measured edge of absorption.", "The remaining notes are on the crystal's structure and ground state.", "In a crystal of molecules, the gap in r²SCAN+rVV10 was typically 35 to 45% narrower than by G₀W₀ in our tests."], "values": {"refractive_index_at_long_wavelengths": 1.59, "electronic_permittivity": 2.52, "refractive_index_at_589_nm": 1.6, "refractive_index_at_589_nm_by_polarisation": {"across c": 1.61, "along c": 1.59}, "birefringence_at_long_wavelengths": 0.016, "birefringence_at_589_nm": 0.018, "abbe_number": 52, "onset_of_direct_absorption_at_1_per_μm_eV": 5.08, "onset_above_band_gap_eV": 0.28, "onset_of_direct_absorption_at_10_per_μm_eV": 6.16, "direct_absorption_at_589_nm_per_μm": 0, "efficiency_of_an_ideal_solar_cell_0.5_μm_thick_by_direct_absorption_percent": 0.0}, "structure": {"cell": {"a": 14.822, "c": 8.862}, "sites": [["Na", "3a", 0, 0, -0.003], ["H", "9b", 0.0001, 0.7584, 0.9989], ["H", "9b", -0.0424, 0.7323, 0.6072], ["H", "9b", 0.0412, 0.2308, 0.327], ["H", "9b", 0.0182, 0.4942, 0.7858], ["H", "9b", 0.0343, 0.2389, -0.0016], ["H", "9b", 0.0255, 0.5655, 0.5331], ["H", "9b", 0.0436, 0.4328, 0.3895], ["H", "9b", 0.0856, 0.7916, 0.5351], ["H", "9b", 0.1031, 0.009, 0.3481], ["H", "9b", 0.1145, 0.4299, 0.2331], ["H", "9b", 0.1602, 0.4295, 0.4174], ["H", "9b", 0.1533, 0.6748, 0.1112], ["H", "9b", 0.1929, 0.4551, 0.8889], ["Si", "9b", 0.0582, 0.9222, 0.677], ["C", "3a", 0, 0, 0.635], ["C", "9b", 0.0056, 0.2107, 0.68], ["C", "9b", 0.0194, 0.8034, 0.5552], ["C", "9b", 0.0632, 0.8246, 0.9393], ["C", "9b", 0.0907, 0.5265, 0.7206], ["C", "9b", 0.1516, -0.004, 0.2684], ["O", "9b", 0.0208, 0.8758, 0.8558], ["O", "9b", 0.0697, 0.1556, 0.152]], "relaxed_in": "r²SCAN+rVV10", "starting_structure": "a measured one from the Crystallography Open Database"}, "ground_state": {"method": "r²SCAN+rVV10", "program": "dft", "energy_above_hull_meV_per_atom": 253, "magnetic_order": "none"}, "notes_on_the_results": {"notes": ["Every transition is moved up by 0.85 eV, which makes the least direct gap 4.84 eV, as in HSE06. The band gap in HSE06 is 4.80 eV, and without phonons nothing is absorbed between the two.", "The transition across r²SCAN+rVV10's least direct gap, at Γ, is weak: its Kane energy 2|p|²/m is 0.02 eV, as a mean over polarisations (0.00 across c and 0.07 along c). The first transition at that point whose mean Kane energy is 1 eV or more lies 2.76 eV higher.", "The polarisations' onsets lie close together: their spread, from where one reaches 1 per μm to where all do, is 0.04 eV.", "Up to 12 eV, the mean ε₂, smoothed by 0.1 eV, has a peak of 0.56 at 6.8 eV.", "The remaining notes are on the crystal's structure and ground state.", "Its volume ends 9% smaller than in the measured structure from which it began. The calculation leaves out thermal and zero-point expansion."]}, "run_times": {"this_property": ["HSE06 single point with band energies (65 atoms, 3×3×3 k-mesh, bands at 4 k-points): 51 s on 16 vCPUs (AMD EPYC).", "r²SCAN+rVV10 single point with independent-particle optics (65 atoms, 32 k-points, 225 bands, k·p interpolation between the k-points): 35 s on 16 vCPUs (AMD EPYC).", "r²SCAN+rVV10 single point with independent-particle optics (65 atoms, 32 k-points, 1 k-point for the optics, 94 empty bands): 36 s on 16 vCPUs (Intel Xeon).", "Together these used 33 vCPU-minutes."]}}